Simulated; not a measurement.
{"formula": "SrSe", "space_group": "Fm-3m", "property": "the optical frequencies, with the atoms that move in each", "method": {"name": "lattice dynamics at Γ, starting from the crystal as relaxed in r²SCAN+rVV10", "program": "our DFT code", "run_in": "r²SCAN+rVV10", "as_run": ["Our DFT code calculated the vibrations at Γ from displacements in r²SCAN+rVV10, for the relaxed crystal."], "in_general": "The harmonic frequencies at the zone centre of the primitive cell are calculated in the ground state's own method and magnetic order, for a metal or an insulator. They leave out the longitudinal shift, anharmonicity and the rest of the zone, so they can't show that a crystal is stable. Against 15 or more crystals' measurements, r²SCAN's and HSE06's highest frequency was typically 2 or 3% off, more if soft. Our DFT code gives the force constants, or VASP the forces on displaced atoms, from which our own scripts take them. The scripts impose the crystal's symmetry and the acoustic sum rule, and find the modes."}, "notes": ["Our DFT code calculated the vibrations at Γ from displacements in r²SCAN+rVV10, for the relaxed crystal."], "values": {"lowest_optical_vibration_at_Γ_in_cm⁻¹": 140, "highest_vibration_at_Γ_without_the_longitudinal_shift_in_cm⁻¹": 140}, "structure": {"cell": {"a": 6.242}, "sites": [["Sr", "4a", 0, 0, 0], ["Se", "4b", 0.5, 0.5, 0.5]], "relaxed_in": "r²SCAN+rVV10", "starting_structure": "a measured one from the Crystallography Open Database"}, "notes_on_the_results": {"notes": ["Optical vibrations at Γ in cm⁻¹: 140 (×3). Its kinetic energy is 53% Se and 47% Sr. In a polar crystal these are the transverse frequencies.", "Each element's frequency in cm⁻¹, if one of its atoms moved in every primitive cell, all in step, with the other atoms held, as a root mean square over sites and directions: Sr 97 and Se 102. The root mean square of all the frequencies at Γ, with the three acoustic ones as zero, is 99 cm⁻¹."]}, "run_times": {"this_calculation": ["Our DFT code, r²SCAN+rVV10 finite-difference Γ-point phonons with their ground state (2 atoms, 5×5×5 k-mesh): 11 s on 4 vCPUs (Intel Xeon)."]}}